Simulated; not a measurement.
{"formula": "TlPtUSe3", "space_group": "Cmcm", "property": "band gap", "method": {"name": "HSE06, without phonons or spin–orbit coupling", "program": "dft", "known_error": "In our tests HSE06 left no gap in two magnets that are measured to have one of about 1 eV or more."}, "notes": ["The calculation keeps the crystal's symmetry, so it could miss a gap that needs orbitals or charges to order, or atoms to pair.", "The remaining notes are on the crystal's structure and ground state.", "A partly filled 5f shell has several states in r²SCAN, and a calculation can end in one that is up to 0.1 eV per atom above the lowest, with another gap and another ranking of the magnetic orders.", "The ground state's moments on uranium are the spins alone, without the orbital moments that spin–orbit coupling brings. The real moments on uranium, and their order, may be quite different, or they may vanish.", "r²SCAN puts the filled 5f levels of uranium too high and the empty ones too low, which can close a gap.", "r²SCAN+rVV10 can give a metal moments that are too large, or that the real one lacks, and can choose the wrong order."], "caution": "The crystal's structure or ground state is in some doubt; see the notes after the results.", "values": {"band_gap_eV": 0.0}, "structure": {"cell": {"a": 3.916, "b": 14.641, "c": 10.512}, "sites": [["Tl", "4c", 0, 0.2405, 0.25], ["Pt", "4c", 0, 0.5362, 0.25], ["U", "4a", 0, 0, 0], ["Se", "4c", 0, 0.9296, 0.25], ["Se", "8f", 0, 0.3639, 0.5504]], "relaxed_in": "r²SCAN+rVV10", "starting_structure": "a calculated one from the Open Quantum Materials Database"}, "ground_state": {"method": "r²SCAN+rVV10", "program": "dft", "energy_above_hull_meV_per_atom": 48, "band_gap_eV": 0.0, "band_gap_with_spin_orbit_eV": 0.0, "magnetic_order": "antiferromagnetic", "kind_of_order_is_decided_in_this_method": false}, "notes_on_the_results": {"notes": ["The remaining notes are on the crystal's structure and ground state.", "The magnetic order is undecided, since the lowest states are too close to rank with confidence."]}, "run_times": {"this_property": ["HSE06 single point with band energies, 2 runs (24 atoms, 24 k-points, bands at 6 k-points, spin-polarised): 28 to 50 min each on 32 vCPUs (Intel Xeon).", "PBEsol+U single point, 3 runs (24 atoms, 6 k-points, spin-polarised): 34 s to 1.8 min each on 4 vCPUs (Intel Xeon), summing to 3.8 min.", "PBEsol+U search for the lowest filling of the orbitals (24 atoms, 6 k-points, spin-polarised, light settings): 12 min on 4 vCPUs (Intel Xeon).", "Together these used 43 vCPU-hours."]}}